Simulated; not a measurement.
{"formula": "Zr2ON2", "space_group": "P1", "property": "orbital make-up of the electronic states", "method": {"name": "r²SCAN, with Löwdin's projections of the states", "program": "our DFT code", "known_error": "In our tests on 61 crystals, our DFT code and VASP agreed within 0.05 eV on a centre and 1 point on a share nine times in ten, but another choice of orbitals often changes a share by 10 to 60% of itself, and typically moves a centre by 0.1 eV, or by 0.3 for an early metal's d and 0.7 for a metal's p."}, "notes": ["Our DFT code projects the states on free atoms' orbitals, made orthogonal by Löwdin's method, and our own script averages over energy, so counts and shares are approximate.", "A shell's centre is the mean energy of the middle 80% of its filled states, over all its element's atoms, and its marks are the means around their 10% and 90% points. Its count includes its share of the bonds, so a formally empty shell has one too.", "What a shell has below the lowest energy that is counted, as in the 2s bands of N, O and F, is left out, so its count can be short.", "Energies are from the valence-band top, and states are counted down to −12 eV. A shell may have gaps between its marks, so its centre is a mean and needn't be a level. Weight in a distant band can pull a mark far out, and the centre too.", "The shares of the highest filled and the lowest empty state are means over any states that are degenerate with them. Those within 0.3 eV can differ, since a flatter band nearby can outweigh that state.", "The rest of the states lies in shells that aren't named, such as most elements' outer s, or in no orbital, as between the atoms. Most metals' empty p shells aren't projected on, so their neighbours' counts and shares take in part of that weight.", "The remaining notes are on the crystal's structure and ground state.", "The gap in r²SCAN is typically 20 to 30% too narrow, by our tests."], "values": {"filled_shells": {"Zr 4d": {"electrons_per_atom": 1.9, "centre_eV": -3.25, "lower_mark_eV": -4.9, "upper_mark_eV": -1.3}, "O 2p": {"electrons_per_atom": 5.0, "centre_eV": -3.97, "lower_mark_eV": -5.1, "upper_mark_eV": -1.8}, "N 2p": {"electrons_per_atom": 4.2, "centre_eV": -2.17, "lower_mark_eV": -4.0, "upper_mark_eV": -0.7}}, "shares_within_0.3_eV_of_the_valence_band_top_percent": {"N 2p": 82, "Zr 4d": 10, "O 2p": 4, "the rest": 4}, "shares_within_0.3_eV_of_the_conduction_band_bottom_percent": {"Zr 4d": 90, "N 2p": 5, "O 2p": 2, "the rest": 2}, "shares_of_the_highest_filled_state_percent": {"N 2p": 85, "Zr 4d": 8, "O 2p": 3, "the rest": 4}, "shares_of_the_lowest_empty_state_percent": {"Zr 4d": 92, "N 2p": 4, "O 2p": 2, "the rest": 1}}, "structure": {"cell": {"a": 8.784, "b": 8.788, "c": 8.79, "alpha": 109.63, "beta": 109.41, "gamma": 109.35}, "sites": [["Zr", "1a", 0, 0, 0], ["Zr", "1a", 0.0012, 0.4944, 0.5106], ["Zr", "1a", 0.0302, 0.2719, 0.8198], ["Zr", "1a", 0.21, 0.2385, 0.5383], ["Zr", "1a", 0.2387, 0.0142, 0.7858], ["Zr", "1a", 0.2442, 0.5279, 0.2992], ["Zr", "1a", 0.2882, 0.8159, 0.0389], ["Zr", "1a", 0.4627, 0.7696, 0.749], ["Zr", "1a", 0.4892, 0.0564, 0.5672], ["Zr", "1a", 0.5119, 0.5708, 0.0764], ["Zr", "1a", 0.529, 0.2729, 0.3287], ["Zr", "1a", 0.7157, 0.7443, 0.5426], ["Zr", "1a", 0.7391, 0.5291, 0.7797], ["Zr", "1a", 0.7413, 0.0186, 0.2923], ["Zr", "1a", 0.7876, 0.3154, 0.0439], ["Zr", "1a", 0.9616, 0.7697, 0.2564], ["O", "1a", 0.0242, 0.7512, 0.0315], ["O", "1a", 0.2342, 0.5567, 0.0456], ["O", "1a", 0.2908, 0.3005, 0.824], ["O", "1a", 0.4725, 0.4809, 0.2714], ["O", "1a", 0.5227, 0.0641, 0.8366], ["O", "1a", 0.7342, 0.2477, 0.2363], ["O", "1a", 0.7813, 0.2852, 0.7797], ["O", "1a", 0.9894, 0.0372, 0.2551], ["N", "1a", 0.0071, 0.2542, 0.0601], ["N", "1a", 0.0186, 0.5684, 0.2999], ["N", "1a", 0.2052, 0.7559, 0.7557], ["N", "1a", 0.2159, 0.9833, 0.5178], ["N", "1a", 0.2618, 0.49, 0.5256], ["N", "1a", 0.2816, 0.0721, 0.0606], ["N", "1a", 0.4769, 0.3012, 0.5524], ["N", "1a", 0.4851, 0.7976, 0.5154], ["N", "1a", 0.5129, 0.0191, 0.324], ["N", "1a", 0.5205, 0.7866, 0.0185], ["N", "1a", 0.7003, 0.5104, 0.012], ["N", "1a", 0.72, 0.7672, 0.8053], ["N", "1a", 0.7611, 0.7989, 0.3323], ["N", "1a", 0.7878, 0.5335, 0.556], ["N", "1a", 0.974, 0.2637, 0.5613], ["N", "1a", 0.9777, 0.9957, 0.742]], "relaxed_in": "r²SCAN", "starting_structure": "a calculated one from the Materials Project"}, "ground_state": {"method": "r²SCAN", "program": "our DFT code", "energy_above_hull_meV_per_atom": 0, "magnetic_order": "none"}, "run_times": {"this_property": ["Our DFT code, r²SCAN single point with density of states (40 atoms, 4×4×4 k-mesh, 8×8×8 k-mesh for the density of states): 12 min on 16 vCPUs (AMD EPYC)."]}}